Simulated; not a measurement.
{"formula": "CaMgAuIn", "space_group": "Cmc2_1", "property": "electric field gradients and quadrupole couplings", "method": {"name": "r²SCAN", "program": "dft", "known_error": "These runs use's own PAW data, which differ from the ground state's."}, "notes": ["The gradients are for atoms at rest. Vzz is the tensor's principal value of largest size. A coupling is the size of eQVzz/h, for the isotope's tabulated quadrupole moment Q (Stone, IAEA, INDC(NDS)-0833, 2021).", "Spin–orbit coupling is left out, which can move the gradients at and beside Au and In. In our tests it moved some heavy elements' by next to nothing, and Bi's in Bi₂Se₃ by over half."], "caution": "Some of these results are doubtful; see the notes after them.", "values": {"sites": {"Ca": {"Vzz_1e21_V_per_m2": 2.54, "asymmetry": 0.6, "isotope": "43Ca", "quadrupole_coupling_size_MHz": 2.51, "highest_NQR_line_MHz": 0.517}, "Mg": {"Vzz_1e21_V_per_m2": 0.91, "asymmetry": 0.52, "isotope": "25Mg", "quadrupole_coupling_size_MHz": 4.36, "highest_NQR_line_MHz": 1.25}, "Au": {"Vzz_1e21_V_per_m2": 21.3, "asymmetry": 0.02, "Vzz_axis": "at 45° to its shortest bond (to Mg)", "isotope": "197Au", "quadrupole_coupling_size_MHz": 281, "highest_NQR_line_MHz": 141}, "In": {"Vzz_1e21_V_per_m2": -4.32, "asymmetry": 0.01, "isotope": "115In", "quadrupole_coupling_size_MHz": 80.6, "highest_NQR_line_MHz": 13.4}}}, "structure": {"cell": {"a": 4.483, "b": 10.452, "c": 7.999}, "sites": [["Ca", "4a", 0, 0.0626, 0], ["Mg", "4a", 0, 0.3451, 0.196], ["Au", "4a", 0, 0.2248, 0.5052], ["In", "4a", 0, 0.3629, 0.8067]], "relaxed_in": "r²SCAN", "starting_structure": "a calculated one from the Open Quantum Materials Database"}, "ground_state": {"method": "r²SCAN", "program": "dft", "energy_above_hull_meV_per_atom": 4, "magnetic_order": "none"}, "notes_on_the_results": {"notes": ["Among the atoms of Au, Vzz lies along 2 different directions.", "By Löwdin's projections in the DFT code, Au's d orbitals hold 9.69 electrons, and dxy + dx²−y² − (dxz + dyz)/2 − dz² is −0.02, with z along the axis of Vzz. These counts move charge from anions to cations, so they compare only between sites with like neighbours, and to about 0.03 electron. A positive imbalance makes Vzz more positive, but uneven p orbitals, which aren't counted, often outweigh it.", "The gradient at Au is less sure than the known error says. Those of linear gold(I) were 11 to 38% too small, and those of square-planar gold(III) up to 1.9 mm/s off, most of all where the measured one is near zero.", "At Ca, Mg and In, a coarser mesh of k-points may change the gradient by up to a quarter, or by 0.04 × 10²¹ V/m² where it is small."]}, "run_times": {"this_property": ["r²SCAN single point with electric field gradients (8 atoms, 2,240 k-points): 4.1 min on 4 vCPUs (Intel Xeon).", "r²SCAN single point with electric field gradients on a coarser k-mesh as a check (8 atoms, 1,024 k-points): 2.1 min on 4 vCPUs (Intel Xeon).", "r²SCAN single point (8 atoms, 480 k-points): 38 s on 4 vCPUs (AMD EPYC).", "Together these used 27 vCPU-minutes."]}}